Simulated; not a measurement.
{"formula": "BaAgF5", "space_group": "P-1", "property": "electronic permittivity and Born charges", "method": {"name": "HSE06 perturbation theory, with the ions held, on the structure from r²SCAN", "program": "dft", "known_error": "In our tests of HSE06 on 19 crystals without moments, the electronic permittivity was typically 2% from the measured one, and at worst 35% too low."}, "notes": ["The indices and the reflectance, at normal incidence, hold well below the gap and above the vibrations, and the polarisability is by Clausius and Mossotti's relation. A single permittivity is a mean over directions, and the single index and the reflectance follow from the mean electronic permittivity. The principal indices are listed lowest first, and the birefringence is their spread.", "Tensors have x along a and y in the plane of a and b, and a Born tensor is that of the atom at its site's listed position, with a row for each direction of the field. An element's sites are numbered in the structure's order.", "The structure's stability wasn't tested in HSE06.", "The remaining notes are on the crystal's structure and ground state.", "In our tests on oxides and fluorides of Cu or Ag that is beyond divalent, the gap in r²SCAN was typically 45 to 65% narrower than HSE06's, which may itself be too wide."], "caution": "Some of these results are doubtful; see the notes after them.", "structure": {"cell": {"a": 4.646, "b": 6.231, "c": 7.628, "alpha": 89.76, "beta": 104.97, "gamma": 91.71}, "sites": [["Ag", "2i", -0.0047, 0.295, 0.1582], ["Ba", "2i", 0.3233, 0.2053, 0.6689], ["F", "2i", 0.2034, 0.9856, 0.3686], ["F", "2i", 0.2179, 0.4937, 0.3455], ["F", "2i", 0.2525, 0.8906, 0.0208], ["F", "2i", 0.2475, 0.3624, -0.0024], ["F", "2i", 0.2719, 0.7484, 0.6883]], "relaxed_in": "r²SCAN", "starting_structure": "a guess, made by putting other elements into another crystal's structure, and relaxing or resizing it with learned potentials"}, "values": {"electronic_permittivity": 2.7, "refractive_index": 1.64, "principal_refractive_indices": [1.487, 1.71, 1.725], "birefringence": 0.238, "reflectance_below_the_gap": 0.059, "electronic_polarisability_Å3_per_formula_unit": 9.22, "electronic_permittivity_tensor": [[2.72, 0.29, -0.16], [0.29, 2.52, 0.2], [-0.16, 0.2, 2.87]], "born_charges_e": [{"site": "Ag", "mean": 2.38, "tensor": [[2.31, 0.52, -0.2], [0.43, 2.21, 0.22], [-0.33, 0.26, 2.63]]}, {"site": "Ba", "mean": 2.79, "tensor": [[2.85, 0.06, -0.09], [0.13, 2.57, 0.26], [0.11, 0.18, 2.95]]}, {"site": "F1", "mean": -1.38, "tensor": [[-1.48, -0.01, 0.01], [0.1, -1.28, -0.12], [-0.01, -0.11, -1.39]]}, {"site": "F2", "mean": -1.04, "tensor": [[-0.8, -0.25, -0.29], [-0.27, -1.14, -0.39], [-0.3, -0.39, -1.18]]}, {"site": "F3", "mean": -0.88, "tensor": [[-0.66, -0.13, -0.44], [-0.21, -0.86, -0.39], [-0.45, -0.35, -1.12]]}, {"site": "F4", "mean": -0.98, "tensor": [[-1.15, -0.08, 0.62], [-0.08, -0.74, 0.29], [0.53, 0.23, -1.05]]}, {"site": "F5", "mean": -0.89, "tensor": [[-1.08, -0.11, 0.39], [-0.09, -0.76, 0.13], [0.46, 0.18, -0.84]]}]}, "ground_state": {"method": "r²SCAN", "program": "dft", "energy_above_hull_meV_per_atom": 7, "magnetic_order": "none"}, "notes_on_the_results": {"notes": ["Where the gap without exact exchange is narrow or closed, as it is here, HSE06's electronic permittivity can be far off."]}, "run_times": {"this_property": ["HSE06 single point (14 atoms, 40 k-points): 34 s on 16 vCPUs (AMD EPYC).", "HSE06 DFPT permittivity and Born charges with their ground state (14 atoms, 40 k-points, further k-points of its own for the field's response): 2.2 min on 16 vCPUs (Intel Xeon).", "Together these used 45 vCPU-minutes."]}}